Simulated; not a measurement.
{"formula": "NdAlGe", "space_group": "I4_1md", "property": "relaxed structure and ground state", "method": {"name": "r²SCAN", "program": "VASP 6.6.1", "in_general": "The crystal is relaxed with density functional theory in VASP, a plane-wave PAW code, using r²SCAN, a meta-GGA functional, with spin. DFT starts from a learned potential's guess (PET-MAD or PET-OMat) where that lies near the starting structure, and from the starting structure too where the guess goes far. A few collinear magnetic orders are tried wherever a moment survives, and the relaxation keeps the starting symmetry unless such an order lowers it. All this is at 0 K, for perfectly ordered crystals, without zero-point energy, spin–orbit coupling, a Hubbard U or long-range dispersion forces. VASP gives the energies, forces and stresses, and our own optimiser moves the atoms and the cell, with the stress corrected for the finite cutoff.", "caveats": ["Holding 4f in the core leaves false steps in formation energy. Beyond La's own error against measurement, our sesquioxides in plain r²SCAN are bound too weakly by 0.4 eV for each Pr, 0.2 for Nd and 0.1 for Sm, Gd or Lu, and too strongly by 0.1 for Tb to Er and 0.25 for Tm.", "The steps are smaller in halides and alloys. The energy above competing phases mostly cancels these steps. A frozen 4f shell overstates the lanthanides' contraction. In our r²SCAN tests against measured cells, insulators' volumes were typically 2% too large with Pr or Nd and 1 to 2% too small with Dy to Tm, against 0.5% too large with Y, La or Lu.", "Our PAW files hold the 4f electrons of Nd in the core, as those of a trivalent ion, so its 4f moments and levels are left out unless a method treats that shell by name."]}, "notes": ["Nd is calculated as trivalent, with its 4f electrons held in the core, so their moment and levels are left out.", "Holding 4f in the core leaves false steps in formation energy. Beyond La's own error against measurement, our sesquioxides in plain r²SCAN are bound too weakly by 0.4 eV for each Pr, 0.2 for Nd and 0.1 for Sm, Gd or Lu, and too strongly by 0.1 for Tb to Er and 0.25 for Tm. The steps are smaller in halides and alloys. The energy above competing phases mostly cancels these steps. A frozen 4f shell overstates the lanthanides' contraction. In our r²SCAN tests against measured cells, insulators' volumes were typically 2% too large with Pr or Nd and 1 to 2% too small with Dy to Tm, against 0.5% too large with Y, La or Lu."], "values": {"volume_Å3_per_atom": 22.25, "density_g_per_cm3": 6.07, "formation_energy_eV_per_atom": -0.783, "band_gap_eV": 0.0, "magnetic_order_without_4f_moments": "none"}, "structure": {"cell": {"a": 4.267, "c": 14.662}, "sites": [["Nd", "4a", 0, 0, 0], ["Al", "4a", 0, 0, 0.416], ["Ge", "4a", 0, 0, 0.5822]], "relaxed_in": "r²SCAN", "starting_structure": "a calculated one from the Materials Project", "before_relaxation": {"space_group": "I4_1md", "cell": {"a": 4.268, "c": 14.655}, "sites": [["Nd", "4a", 0, 0, 0], ["Al", "4a", 0, 0, 0.416], ["Ge", "4a", 0, 0, 0.5821]]}}, "notes_on_the_results": {"notes": ["Relaxed NdAlGe: space group I4_1md, 6 atoms in the primitive cell, 22.25 Å³ per atom, 6.07 g/cm³", "Neighbours: Nd has 6 Al (2 at 3.24 and 4 at 3.26 Å) and 6 Ge (4 at 3.25 and 2 at 3.26 Å). Al has 3 Ge (1 at 2.44 and 2 at 2.46 Å) and 6 Nd (2 at 3.24 and 4 at 3.26 Å). Ge has 3 Al (1 at 2.44 and 2 at 2.46 Å) and 6 Nd (4 at 3.25 and 2 at 3.26 Å).", "Formation energy: −0.783 eV per atom, from double hcp Nd (space group P6_3/mmc), fcc Al (space group Fm-3m) and Ge (space group Fd-3m).", "Magnetism: no moments. No lower state came from starting with parallel spins. Nd's 4f moment is left out, since its 4f electrons are held in the core.", "Band gap (r²SCAN): none, as the valence and conduction bands overlap, by at least 0.22 eV. The density of states at the Fermi level, averaged over about 0.1 eV, is 0.05 per eV per atom."]}, "run_times": {"this_calculation": ["VASP, r²SCAN single point, 4 runs (6 atoms): from 70 s (243 k-points, light settings) to 2.7 min (400 k-points) on 4 vCPUs (AMD EPYC), summing to 7.9 min.", "The learned potential PET-OMat, finite-difference Hessian to precondition DFT's relaxation, 3 runs (6 atoms): 7 to 9 s each on 4 vCPUs (Intel Xeon), summing to 23 s.", "VASP, r²SCAN relaxation, 2 runs (6 atoms): 4.0 min (147 k-points, 3 steps) and 4.5 min (64 k-points, 4 steps) on 4 vCPUs (AMD EPYC).", "VASP, r²SCAN relaxation (6 atoms, 400 k-points, 3 steps): 2.9 min on 16 vCPUs (AMD EPYC).", "VASP, r²SCAN single point with band energies (6 atoms, 400 k-points, bands at 477 k-points): 3.8 min on 16 vCPUs (Intel Xeon).", "Together these used 2.9 vCPU-hours."]}}